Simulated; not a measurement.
{"formula": "Ag3BiSe4", "space_group": "C2/m", "property": "lattice thermal conductivity", "of": {"temperature_K": 600}, "method": {"name": "the phonons' Boltzmann equation by relaxation times, with three-phonon and isotope scattering but none by electrons, and wave-like tunnelling between branches, on forces from r²SCAN", "program": "The DFT code and phono3py 4.13, with our own scripts for the force constants", "known_error": "In our tests near 300 K, some in PBEsol, crystals that were too anharmonic for this method or had imaginary modes came out at 0.3 to 4 times the measured value."}, "notes": ["The crystal is taken as perfectly ordered, and any mixing of its elements on one kind of site, as in a solid solution, would usually lower the conductivity, and greatly if their masses differ widely.", "In r²SCAN the crystal has no gap, or one of under 0.1 eV. Heat that electrons carry, which is most of a good metal's, is left out, and so is their scattering of phonons. In our test, InAs, InSb and black phosphorus, whose calculated gaps are under 0.1 eV, came within 13% of their measured conductivities. Cu, TiC and θ-TaN came within 15% of the lattice's part in published calculations that have that scattering, but W was 4 times as high. Al was about 2 to 3.5 times as high as published even without it. TiN, HfN, TaC and NbC, which were checked for their high values, were 4 to 9 times as high as published lattice parts.", "An element's sites are numbered in the order in which the structure lists them.", "The supercells' electrons are smeared by 0.2 eV, which weakens any anomaly that comes from the Fermi surface.", "Wavevectors q are in the reciprocal axes of the conventional cell.", "The vibrations are calculated without spin–orbit coupling, which can shift them with such heavy atoms."], "caution": "Some of these results are doubtful; see the notes after them.", "structure": {"cell": {"a": 11.032, "b": 8.069, "c": 4.183, "beta": 90.65}, "sites": [["Ag", "2a", 0, 0, 0], ["Ag", "4f", 0.25, 0.25, 0.5], ["Bi", "2b", 0, 0.5, 0], ["Se", "4h", 0, 0.2435, 0.5], ["Se", "4i", 0.24, 0, 0.8864]], "relaxed_in": "r²SCAN", "starting_structure": "a calculated one from the Alexandria database"}, "values": {"conductivity_W_per_m_K": null}, "ground_state": {"method": "r²SCAN", "program": "dft", "energy_above_hull_meV_per_atom": 28, "magnetic_order": "none"}, "notes_on_the_results": {"notes": ["The conductivity isn't settled, since the fitted force constants give imaginary phonons, among them a long sound wave of 9i cm⁻¹ at q = (0, 0, 1/11) (in the Brillouin zone of C2/m), moving the atoms mostly along b, with 48% of its kinetic energy on Se (27% on Se1 and 21% on Se2), 34% on Ag (28% on Ag2) and 17% on Bi, which may be the fit's error or a real instability.", "With the imaginary modes simply left out, phono3py gives 0.66 W/(m K) at 600 K, as a mean over directions, with principal values from 0.57 to 0.82. That is by relaxation times and tunnelling, and without four-phonon scattering. It may be far off, and counts as no value. In our test in DFT, five real crystals with modes of up to 110i cm⁻¹ came out at 0.3 to 1.9 times their measured conductivities.", "Its harmonic spectrum, by frozen waves, leaves it unsettled whether any mode is imaginary. The lowest came out at 20i cm⁻¹ at q = (0, 0, 1/8)."]}, "run_times": {"this_property": ["Drawing of randomly displaced supercells: 1 s on 4 vCPUs (Intel Xeon).", "r²SCAN single point, 182 runs: from 15 s (24 atoms, 3×3×3 k-mesh) to 72 s (40 atoms, 50 k-points) on 16 vCPUs, summing to 99 min.", "phono3py, harmonic phonons, after a fit of force constants to given forces (8 atoms, 1,350 q-points): 40 s on 16 vCPUs (Intel Xeon).", "phono3py, phonon Boltzmann transport by relaxation times with three-phonon scattering, after a fit of force constants to given forces (8 atoms, 1,350 q-points): 3.4 min on 16 vCPUs (Intel Xeon).", "Together these used 27 vCPU-hours."]}}